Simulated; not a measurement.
{"material": "amorphous SiO₂/largely crystalline HfO₂ with an oxide layer of 75% Y and 25% Lu", "family": "dipole layers between amorphous silica and largely crystalline hafnia", "design": {"dopant": "Y", "codopant": "Lu", "share": 25}, "added_cations_1e14_per_cm2": {"Lu": 1.81, "Y": 5.44}, "method": "Learned potentials made this structure. NEP89 quenched the two films, and PET-MAD relaxed them, and then, with every mass set to 25 u, melted the middle of the stack at 5000 K, held it at 3200 K for 4.5 ps, cooled it to 1400 K in 9 ps and then to 100 K, and relaxed it. r²SCAN at 500 eV (PAW, Γ point, dipole correction) then relaxed it for up to 12 steps, towards 0.12 eV/Å. Atoms tagged 0 stayed where the potentials put them, and those tagged 2 moved as one body. The undoped stacks' and crystalline oxides' values were calculated beforehand in the DFT code, with the same PAW files. A threshold shift is the vacuum step of a blank, which is the same stack with a layer of HfO₂, less this stack's.", "check_against_measurements": "This method missed its check: for six elements, differences between mean shifts were 0.32 V off, where 0.25 was allowed and predicting no change gives 0.44. That supports a large change's direction, and not its size. The other quantities are unchecked. No measured shift was compared for Lu. Measured with Y alone, in other stacks: −0.14 V for 0.1 nm of its oxide, and −0.22 V for 0.7 nm (Zheng et al., IEEE Transactions on Electron Devices, 2022).", "limits": "There is no silicon channel, gate metal or fixed charge, and the layer was put at the interface by hand. The potentials have no explicit long-range electrostatics. PET-MAD's energies favour large dipoles more than r²SCAN's do, so it probably exaggerates differences between layers. The slab's free faces can set its gap. The melt's height is fixed by an assumed volume for each oxide, which the added thickness mostly repeats.", "note": "This is one small glass. Its step scatters from glass to glass by 0.6 to 1.2 V, depending on the layer, so only the mean of many is a prediction. A state's shares are as the DFT code divides it among the atoms, and another division would give other shares.", "zero_of_the_shifts": "The blank only adds HfO₂ to HfO₂, which should shift nothing, yet its vacuum step lies 0.26 ± 0.05 V from that of the stack with no layer, for an unknown cause. So the zero of these shifts is unsure by about that much, and those from the blank were mostly more negative than the measured ones.", "threshold_shift_of_all_cells_V": {"mean": -0.288, "standard_error": 0.077, "cells": 128, "mean_from_the_stack_with_no_layer": -0.024}, "r2SCAN": {"vacuum_step_hafnia_less_silica_eV": -1.365, "slab_gap_eV": 4.14, "highest_filled_state_shares": {"O": 0.95, "Si": 0.03, "Hf": 0.0, "Y": 0.02, "Lu": 0.0}, "lowest_empty_state_shares": {"O": 0.41, "Si": 0.0, "Hf": 0.58, "Y": 0.01, "Lu": 0.0}, "threshold_shift_V": -0.262, "largest_force_left_eV_per_angstrom": 0.113, "dopants": {"Lu": {"effective_coordination_number": 4.73, "oxygen_bond_angstrom": 2.147, "share_of_its_oxygens_on_Si": 0.7, "share_of_its_oxygens_on_Hf": 0.2}, "Y": {"effective_coordination_number": 5.15, "oxygen_bond_angstrom": 2.266, "share_of_its_oxygens_on_Si": 0.42, "share_of_its_oxygens_on_Hf": 0.54}}, "Si_O_Si_bridges": 41, "oxygens_on_one_Si": 14, "O_O_bonds": 0}, "structure_from_the_learned_potentials": {"cell_angstrom": [10.5, 10.5, 29.0], "elements": "O O O Si O Si Si Si O O O O O O Si O Si Si O O O O O O Si O Si O O Si Si Si O Si O O O Si Si O O O O O O O O Si O O O Si O Si O O O O O O Si O Si O Si O Si O Si O Si O O O O O O O Hf O O O O O O Hf Hf Hf O Hf O Hf O O Hf O O O O O O O O O O Hf O O Hf O O O O Hf O Hf Hf O O O O Hf O Hf O O Hf O O O Hf Hf O O Hf Hf Hf Hf O Hf Hf O O Hf Y O O O Lu O O Y O O Y Y O O O O O Lu Y Y", "tags": "10100011111111100111100011000101010111110011101110101110000000100111000011211211212212221111122212121121122211221111222221211221111121222221222111111111111111111111", "positions_angstrom": [[5.66, 7.741, 11.43], [4.009, 0.845, 5.71], [0.628, 1.475, 12.983], [4.506, 9.771, 5.825], [3.148, 3.468, 6.177], [2.521, 4.906, 6.774], [3.115, 4.98, 9.693], [9.158, 2.942, 9.28], [7.574, 8.99, 14.606], [0.718, 7.96, 10.203], [6.082, 3.712, 12.27], [9.635, 0.213, 11.364], [1.71, 5.587, 10.13], [9.223, 8.372, 12.601], [0.878, 0.374, 14.199], [4.399, 2.02, 8.07], [7.486, 9.611, 6.016], [4.463, 2.485, 9.614], [10.201, 9.771, 14.537], [3.152, 3.405, 10.06], [4.678, 9.766, 12.454], [7.993, 0.663, 5.875], [10.472, 0.589, 6.26], [8.596, 8.468, 5.602], [5.793, 9.408, 11.339], [7.256, 9.861, 11.793], [9.773, 7.464, 6.158], [3.448, 8.718, 5.114], [9.188, 4.302, 8.287], [0.365, 1.239, 11.268], [3.411, 1.947, 6.773], [8.928, 5.978, 16.086], [0.634, 7.739, 5.268], [6.682, 4.017, 10.762], [2.069, 1.305, 7.431], [2.326, 10.104, 13.919], [0.434, 5.949, 12.294], [8.749, 9.383, 11.421], [1.243, 6.769, 11.178], [8.059, 3.24, 10.439], [2.666, 6.396, 6.066], [0.243, 10.16, 8.655], [8.834, 8.728, 9.926], [5.691, 3.538, 9.597], [10.311, 5.102, 16.355], [9.349, 5.873, 6.085], [5.688, 9.768, 9.771], [9.063, 8.57, 14.218], [2.561, 7.255, 12.022], [8.902, 1.745, 8.153], [4.665, 1.411, 10.749], [9.834, 4.478, 6.799], [4.297, 5.808, 10.41], [4.916, 3.911, 13.418], [1.789, 0.689, 10.858], [1.863, 9.152, 6.954], [10.144, 7.732, 7.735], [6.03, 9.548, 5.244], [9.42, 3.087, 5.994], [0.948, 4.583, 6.948], [9.185, 1.55, 6.553], [3.348, 5.159, 8.131], [5.655, 6.638, 10.2], [7.209, 9.273, 7.579], [2.166, 7.961, 5.84], [1.274, 1.078, 15.641], [10.248, 8.641, 9.094], [4.37, 5.446, 13.363], [1.078, 0.036, 7.315], [4.611, 9.432, 7.423], [5.838, 8.989, 8.377], [5.655, 7.423, 8.766], [0.941, 7.944, 16.776], [2.222, 4.38, 15.457], [1.771, 4.509, 23.834], [0.686, 8.08, 20.162], [8.504, 7.965, 19.877], [4.21, 1.0, 23.884], [4.606, 1.039, 18.479], [0.601, 9.941, 18.259], [1.806, 2.763, 21.877], [5.325, 3.409, 14.918], [1.77, 1.009, 23.83], [7.023, 8.004, 23.835], [0.608, 2.833, 18.197], [5.648, 4.504, 22.361], [0.399, 4.506, 22.358], [8.316, 6.252, 23.458], [8.514, 9.488, 17.829], [7.336, 2.771, 19.712], [3.255, 6.051, 17.899], [4.602, 4.516, 18.648], [3.212, 7.936, 19.779], [4.213, 4.502, 23.885], [5.647, 1.002, 22.362], [9.46, 1.005, 23.886], [4.534, 8.412, 16.31], [1.808, 9.754, 21.876], [5.903, 9.765, 18.296], [9.463, 4.504, 23.884], [3.313, 9.843, 18.166], [3.199, 1.093, 19.927], [9.779, 2.757, 22.068], [5.895, 4.485, 20.223], [8.426, 4.645, 19.878], [8.314, 9.752, 23.46], [9.784, 9.757, 22.071], [4.531, 2.752, 22.071], [1.943, 9.881, 19.768], [3.177, 4.508, 20.025], [7.058, 6.255, 21.875], [9.782, 6.255, 22.065], [0.674, 6.169, 18.444], [1.907, 2.707, 19.75], [5.944, 8.014, 20.158], [2.081, 6.27, 19.843], [8.313, 2.754, 23.461], [4.532, 9.751, 22.068], [7.059, 9.749, 21.877], [7.022, 4.506, 23.831], [1.772, 8.003, 23.828], [7.397, 9.742, 19.701], [1.808, 6.251, 21.872], [10.049, 8.151, 18.363], [7.909, 1.214, 16.122], [4.533, 6.252, 22.068], [0.396, 1.008, 22.361], [5.929, 1.093, 20.141], [8.407, 1.024, 19.58], [5.924, 2.906, 18.156], [4.657, 8.021, 18.339], [9.951, 4.464, 18.494], [9.464, 8.002, 23.881], [0.632, 4.428, 20.243], [0.399, 8.003, 22.356], [5.651, 8.002, 22.361], [3.063, 6.251, 23.457], [3.062, 2.754, 23.459], [4.212, 8.001, 23.885], [7.276, 6.346, 19.738], [3.064, 9.751, 23.459], [7.056, 2.753, 21.878], [7.019, 1.003, 23.831], [1.714, 6.062, 16.483], [6.59, 10.005, 16.153], [6.876, 5.622, 10.509], [8.683, 6.486, 17.686], [0.738, 1.047, 20.295], [3.299, 0.952, 12.202], [2.462, 6.993, 14.841], [3.519, 2.964, 13.241], [4.051, 7.71, 13.374], [10.408, 2.459, 10.253], [3.4, 2.844, 17.995], [3.202, 2.481, 15.698], [2.465, 9.339, 16.147], [9.354, 7.194, 15.071], [5.804, 6.227, 18.286], [4.708, 0.94, 16.398], [8.506, 3.099, 17.932], [7.773, 4.995, 15.638], [7.045, 3.117, 16.211], [9.611, 1.069, 17.623], [2.112, 5.162, 13.409]]}, "structure_after_r2SCAN": {"cell_angstrom": [10.5, 10.5, 29.0], "elements": "O O O Si O Si Si Si O O O O O O Si O Si Si O O O O O O Si O Si O O Si Si Si O Si O O O Si Si O O O O O O O O Si O O O Si O Si O O O O O O Si O Si O Si O Si O Si O Si O O O O O O O Hf O O O O O O Hf Hf Hf O Hf O Hf O O Hf O O O O O O O O O O Hf O O Hf O O O O Hf O Hf Hf O O O O Hf O Hf O O Hf O O O Hf Hf O O Hf Hf Hf Hf O Hf Hf O O Hf Y O O O Lu O O Y O O Y Y O O O O O Lu Y Y", "tags": "10100011111111100111100011000101010111110011101110101110000000100111000011211211212212221111122212121121122211221111222221211221111121222221222111111111111111111111", "positions_angstrom": [[5.821, 7.883, 11.399], [4.009, 0.845, 5.71], [0.539, 1.944, 12.801], [4.506, 9.771, 5.825], [3.148, 3.468, 6.177], [2.521, 4.906, 6.774], [3.227, 5.027, 9.72], [9.191, 2.963, 9.24], [7.623, 9.473, 14.389], [0.867, 8.031, 10.06], [6.176, 3.838, 12.177], [9.694, 0.461, 11.173], [1.883, 5.624, 10.344], [9.349, 8.73, 12.531], [0.834, 0.975, 14.098], [4.399, 2.02, 8.07], [7.486, 9.611, 6.016], [4.617, 2.566, 9.56], [10.214, 10.325, 14.397], [3.312, 3.45, 10.083], [4.772, 9.942, 12.421], [7.993, 0.663, 5.875], [10.472, 0.589, 6.26], [8.596, 8.468, 5.602], [5.862, 9.571, 11.278], [7.321, 10.113, 11.63], [9.773, 7.464, 6.158], [3.448, 8.718, 5.114], [9.188, 4.302, 8.287], [0.437, 1.477, 11.166], [3.411, 1.947, 6.773], [9.031, 6.534, 15.911], [0.634, 7.739, 5.268], [6.794, 4.104, 10.675], [2.069, 1.305, 7.431], [2.354, 10.828, 13.922], [0.542, 6.346, 12.324], [8.821, 9.633, 11.303], [1.416, 7.004, 11.159], [8.136, 3.244, 10.443], [2.666, 6.396, 6.066], [0.243, 10.16, 8.655], [8.894, 8.785, 9.917], [5.827, 3.64, 9.47], [10.409, 5.649, 16.129], [9.349, 5.873, 6.085], [5.647, 9.831, 9.714], [9.138, 9.091, 14.096], [2.773, 7.507, 11.905], [8.902, 1.745, 8.153], [4.91, 1.53, 10.714], [9.834, 4.478, 6.799], [4.439, 5.833, 10.414], [5.034, 4.161, 13.297], [1.867, 0.86, 10.874], [1.863, 9.152, 6.954], [10.144, 7.732, 7.735], [6.03, 9.548, 5.244], [9.42, 3.087, 5.994], [0.948, 4.583, 6.948], [9.185, 1.55, 6.553], [3.348, 5.159, 8.131], [5.764, 6.714, 10.225], [7.209, 9.273, 7.579], [2.166, 7.961, 5.84], [1.08, 1.781, 15.502], [10.275, 8.656, 9.062], [4.547, 5.7, 13.233], [1.078, 0.036, 7.315], [4.611, 9.432, 7.423], [5.838, 8.989, 8.377], [5.655, 7.423, 8.766], [1.18, 8.484, 16.482], [2.286, 4.818, 15.261], [2.058, 5.134, 23.518], [0.96, 8.714, 19.842], [8.778, 8.563, 19.603], [4.497, 1.625, 23.568], [4.827, 1.621, 18.221], [0.921, 10.537, 17.896], [2.093, 3.387, 21.561], [5.433, 3.752, 14.813], [2.057, 1.634, 23.514], [7.309, 8.628, 23.518], [0.834, 3.428, 17.916], [5.934, 5.128, 22.044], [0.686, 5.131, 22.042], [8.602, 6.877, 23.142], [8.821, 10.084, 17.575], [7.57, 3.355, 19.404], [3.418, 6.545, 17.59], [4.826, 5.099, 18.341], [3.497, 8.441, 19.494], [4.499, 5.127, 23.568], [5.934, 1.626, 22.046], [9.747, 1.63, 23.57], [4.694, 8.926, 16.023], [2.095, 10.379, 21.56], [6.171, 10.375, 17.945], [9.75, 5.129, 23.568], [3.599, 10.377, 17.989], [3.459, 1.694, 19.666], [10.066, 3.382, 21.752], [6.15, 5.083, 19.892], [8.673, 5.21, 19.634], [8.601, 10.377, 23.144], [10.071, 10.382, 21.754], [4.818, 3.377, 21.755], [2.179, 10.487, 19.483], [3.448, 5.094, 19.748], [7.344, 6.88, 21.559], [10.069, 6.879, 21.749], [0.84, 6.762, 18.179], [2.159, 3.309, 19.442], [6.228, 8.639, 19.824], [2.32, 6.829, 19.522], [8.6, 3.379, 23.145], [4.819, 10.376, 21.752], [7.345, 10.373, 21.561], [7.309, 5.131, 23.515], [2.059, 8.628, 23.512], [7.682, 10.338, 19.367], [2.095, 6.876, 21.556], [10.315, 8.761, 18.062], [8.014, 1.756, 15.841], [4.819, 6.877, 21.752], [0.683, 1.632, 22.045], [6.182, 1.688, 19.837], [8.66, 1.636, 19.28], [6.125, 3.451, 17.841], [4.923, 8.616, 18.082], [10.161, 5.033, 18.242], [9.751, 8.627, 23.565], [0.909, 5.035, 19.941], [0.686, 8.628, 22.04], [5.937, 8.626, 22.045], [3.35, 6.876, 23.14], [3.349, 3.378, 23.143], [4.499, 8.626, 23.569], [7.546, 6.937, 19.404], [3.35, 10.375, 23.142], [7.343, 3.377, 21.562], [7.306, 1.628, 23.515], [1.857, 6.56, 16.22], [6.58, 10.64, 15.758], [7.013, 5.712, 10.472], [8.813, 7.005, 17.516], [0.995, 1.647, 19.975], [3.44, 1.213, 12.124], [2.642, 7.364, 14.602], [3.618, 3.258, 13.135], [4.308, 7.892, 13.36], [10.55, 2.647, 10.09], [3.604, 3.398, 17.742], [3.198, 2.926, 15.519], [2.687, 9.933, 15.996], [9.479, 7.818, 15.039], [6.006, 6.814, 17.99], [4.636, 1.353, 16.125], [8.714, 3.695, 17.625], [7.851, 5.634, 15.374], [7.262, 3.698, 15.948], [9.838, 1.648, 17.25], [2.256, 5.434, 13.198]]}, "run_times": ["melt and quench of 2 cells with the learned potential PET-MAD, 64 runs (164 atoms): 2,551 to 5,134 s each on 4 vCPUs (AMD EPYC, Intel Xeon).", "r²SCAN relaxation, 128 runs (164 atoms): 140 to 786 s each on 16 vCPUs (AMD EPYC, Intel Xeon).", "HSE06 single point, 4 runs (164 atoms): 558 to 772 s each on 16 vCPUs (AMD EPYC)."]}